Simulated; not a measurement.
{"formula": "NiPdPuO6", "space_group": "P-31c", "property": "electric field gradients and quadrupole couplings", "method": {"name": "r²SCAN+U (U = 2.4 eV on Ni and 1 eV on Pu)", "program": "our DFT code", "known_error": "In our tests on 74 crystals, none a known magnet or with a U, 83 quadrupole couplings lay typically 10% from the measured ones, but small ones can be far off, and in four salts with nearly degenerate d orbitals Fe's Mössbauer splittings were mostly 1.6 to 3 times too large."}, "notes": ["The gradients are for atoms at rest. Vzz is the tensor's principal value of largest size. A coupling is the size of eQVzz/h, for the isotope's tabulated quadrupole moment Q (Stone, IAEA, INDC(NDS)-0833, 2021).", "Spin–orbit coupling is left out, which can move the gradients at and beside Pu. In our tests it moved some heavy elements' by next to nothing, and Bi's in Bi₂Se₃ by over half.", "The gradient at Ni is less sure than the known error says. In our repeats of gradients over 0.3 × 10²¹ V/m² that passed our other checks, our DFT code's and VASP's sizes differed by over a quarter at 17 of 48 sites of Ni and 12 of 44 of Ir, against 4% of all others.", "The gradients are those of the magnetic state, whose order, uneven filling of the orbitals or slight distortion can give a site a gradient or an asymmetry that the structure's symmetry forbids. Where it makes a site's atoms differ, the largest is given. An NQR line leaves out the hyperfine field of that order, which would split it.", "The remaining notes are on the crystal's structure and ground state.", "In our tests on oxides, the gap in r²SCAN with a U missed measured ones by 0.5 eV on average, and was about as often too wide as too narrow.", "With spin–orbit coupling a gap in r²SCAN+U is usually too narrow, so it needn't be nearer the real one than the gap without.", "r²SCAN+U can choose the wrong magnetic order, or give one to a crystal that really has none."], "caution": "Some of these results are doubtful; see the notes after them.", "values": {"sites": {"Ni": {"Vzz_1e21_V_per_m2": -0.49, "asymmetry": 0.0, "isotope": "61Ni", "quadrupole_coupling_size_MHz": 1.92, "highest_NQR_line_MHz": 0.959}, "Pd": {"Vzz_1e21_V_per_m2": null}, "Pu": {"Vzz_1e21_V_per_m2": null}, "O": {"Vzz_1e21_V_per_m2": 10.5, "asymmetry": 0.98, "isotope": "17O", "quadrupole_coupling_size_MHz": 6.49, "highest_NQR_line_MHz": 1.72}}}, "structure": {"cell": {"a": 5.177, "c": 8.922}, "sites": [["Ni", "2b", 0, 0, 0], ["Pd", "2c", "1/3", "2/3", 0.25], ["Pu", "2d", "2/3", "1/3", 0.25], ["O", "12i", -0.0095, 0.332, 0.627]], "relaxed_in": "r²SCAN+U (U = 2.4 eV on Ni and 1 eV on Pu)", "starting_structure": "a calculated one from the Alexandria database"}, "ground_state": {"method": "r²SCAN+U", "program": "our DFT code", "energy_above_hull_meV_per_atom": 162, "magnetic_order": "ferromagnetic"}, "notes_on_the_results": {"notes": ["In 10²¹ V/m², Vzz comes out as −5.25 (asymmetry 0.00) at Pd. That isn't given as a value, since it's what is left of large parts that cancel, on which our codes have disagreed.", "In 10²¹ V/m², Vzz comes out as +38.2 (asymmetry 0.00) at Pu. That isn't given as a value, since the f shell may be partly filled, and this calculation can't be relied on for which of its orbitals are filled.", "By Löwdin's projections, O's p orbital along the axis of Vzz holds 1.44 electrons, and the two across it 1.66 each on average. These counts move charge from anions to cations, so they compare only between sites with like neighbours, and to about 0.03 electron. In our tests such counts followed large changes of a gradient, but not always those of about 10%.", "Where the asymmetry is near 1, Vzz's sign and axis say little.", "The remaining notes are on the crystal's structure and ground state.", "The ground state's moments on plutonium are the spins alone, without the orbital moments that spin–orbit coupling brings. The real moments on plutonium, and their order, may be quite different, or they may vanish.", "The electrons with a U may settle in several states, and this is the lowest that a search found in this cell."]}, "run_times": {"this_property": ["Our DFT code, r²SCAN+U single point with electric field gradients (18 atoms, 320 k-points, spin-polarised): 28 s on 16 vCPUs (Intel Xeon).", "Our DFT code, r²SCAN+U single point (18 atoms, 320 k-points, spin-polarised): 36 s on 16 vCPUs (Intel Xeon).", "Together these used 17 vCPU-minutes."]}}